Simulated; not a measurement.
{"material": "amorphous GaLaO₃ on monolayer WSe₂", "family": "amorphous insulators on monolayer channels", "design": {"channel": "WSe2", "host": "Ga", "guest": "La", "share": 0.5, "nitrogen": 0}, "what": "one periodic stack of amorphous GaLaO₃ and monolayer WSe₂, with two interfaces", "formula": "Ga25La25W12H8O79Se24", "method": "A stack is periodic, with one perfect trigonal prismatic sheet of 12 formula units between the two faces of a film of the insulator. The film was melted and quenched alone by the learned potential PET-MAD, with every mass set to 25 u, and four hydrogens on each face, which extra anions balance (two H₂O in an oxide). Restraints kept it within 21 Å, the anions apart, and each hydrogen on an anion near its face. That potential, with D3's dispersion, laid the sheet on the film and set the stack's height. Then r²SCAN+rVV10 relaxed its atoms for up to about eight steps at Γ, and r²SCAN at one other k-point lined up the sheet and the film's middle by the potentials at their atoms. The insulator's edges are medians over 6 cells of the glass alone, which PET-MAD quenched and r²SCAN relaxed. They are from PBE0 with 1/ε∞ of exact exchange, in one snapshot of PET-MAD's zero-point and 300 K vibrations. The sheet is cut from the 2H crystal, as r²SCAN+rVV10 relaxes that. Its edges are the free sheet's in HSE06, each moved as spin–orbit coupling moves r²SCAN's. The code is our DFT code, but for the crystal, the spin–orbit shifts and the glass's ε∞, which are VASP's.", "check_against_measurements": {"summary": "This method failed its check, against 20 barriers for holes by photoemission on MoS₂ and WS₂ of one or more layers. A change of insulator was 1.31 eV off (root mean square), where 0.5 was allowed and predicting no change gives 1.28. The values were 1.0 eV off, and the worst, one each of TiO₂ and ZnO, 2.5 eV. Three changes of channel on silica were 0.95 eV off, against 0.57. Six conduction edges by internal photoemission were from 0.4 eV too low to 1.4 eV too high. These figures are from before hydrogen was tethered to the anions in the melt. The channel's gap, which the barrier for electrons subtracts, is unchecked, as are the density, the permittivity and the bonds.", "properties": {}}, "caveats": ["The barriers rest on the dipoles of the film's faces, which the potential and the assumed amount of hydrogen set, and the standard errors leave that out. The potential feels no long-range field, and nothing keeps a film unpolarised. So a stack's barriers are for the film's middle, between faces whose own can differ by 2 eV. An insulator that is grown on a sheet may meet it quite differently, and its screening of the sheet's gap isn't included.", "A stack has a gap if r²SCAN gives it over 0.3 eV at its one k-point. The others are averaged in, and the mean is unsound if they are the majority.", "By our own rule, a cell is partly crystallised if its cations' strongest Bragg peak is over half a perfect crystal's. Glassy ones have 0.15 to 0.4 of it, and some lie between.", "The hybrid's gaps of these glasses can miss those of real films by about 2 eV either way. Silica's is 9.9 eV against a measured 8.9 (Afanas'ev and Stesmans, 2000).", "The quick quench leaves defects in some films, such as molecules of water, or silicon with under four anions."], "this_stack": {"electron_barrier_ev": 2.028, "hole_barrier_ev": 1.487, "r2scan_gap_at_one_k_point_ev": 2.055}, "mean_of_all_stacks": {"electron_barrier_ev": 1.962, "hole_barrier_ev": 1.552, "percent_with_a_gap": 100.0}, "partly_crystallised": false, "strongest_bragg_peak_of_the_cations": 0.265, "closest_pair_across_without_hydrogen": {"atoms": "Se–O", "angstrom": 3.05}, "hydrogens_on_no_anion": 0, "oxygens_with_two_or_more_hydrogens": 0, "quench_ps": 15.6, "structure_from_learned_potential": {"lattice_angstrom": [[11.424, 0.0, 0.0], [-5.712, 9.894, 0.0], [0.0, 0.0, 27.319]], "sites_fractional": [["W", 0.1661, 0.6634, 0.0568], ["Se", 0.8324, 0.3322, 0.995], ["Se", 0.8341, 0.3314, 0.1145], ["W", 0.3333, 0.9982, 0.057], ["Se", 0.9976, 0.6637, 0.9971], ["Se", 0.9974, 0.6629, 0.1169], ["W", 0.1649, 0.1656, 0.057], ["Se", 0.8321, 0.8302, 0.9956], ["Se", 0.8301, 0.8317, 0.1177], ["W", 0.3324, 0.4982, 0.0563], ["Se", 0.9993, 0.1634, 0.9949], ["Se", 0.9975, 0.1647, 0.1171], ["W", 0.4986, 0.8305, 0.0563], ["Se", 0.1666, 0.4988, 0.9949], ["Se", 0.1653, 0.4965, 0.1172], ["W", 0.4982, 0.331, 0.0564], ["Se", 0.1644, 0.9965, 0.9979], ["Se", 0.1653, 0.9981, 0.1177], ["W", 0.6648, 0.6644, 0.0565], ["Se", 0.3315, 0.3308, 0.9957], ["Se", 0.3321, 0.3317, 0.1175], ["W", 0.8319, 0.9977, 0.056], ["Se", 0.499, 0.6647, 0.9951], ["Se", 0.4984, 0.6646, 0.1174], ["W", 0.6643, 0.164, 0.0552], ["Se", 0.3312, 0.8308, 0.9964], ["Se", 0.3324, 0.8309, 0.1176], ["W", 0.8295, 0.4972, 0.0561], ["Se", 0.4971, 0.1642, 0.9949], ["Se", 0.5, 0.1649, 0.1171], ["W", 0.9961, 0.8306, 0.0575], ["Se", 0.6641, 0.4976, 0.9952], ["Se", 0.6643, 0.4971, 0.1177], ["W", 0.0008, 0.3313, 0.0553], ["Se", 0.6648, 0.9967, 0.9949], ["Se", 0.6654, 0.9989, 0.1166], ["La", 0.8137, 0.4885, 0.2482], ["La", 0.3019, 0.002, 0.8477], ["Ga", 0.2138, 0.4573, 0.497], ["Ga", 0.3081, 0.1487, 0.6138], ["O", 0.9089, 0.2618, 0.5291], ["O", 0.6846, 0.3975, 0.6984], ["O", 0.8542, 0.6084, 0.5011], ["Ga", 0.1875, 0.9805, 0.7202], ["O", 0.3944, 0.7877, 0.7137], ["La", 0.2189, 0.8461, 0.2968], ["O", 0.1747, 0.6951, 0.5847], ["Ga", 0.0228, 0.0137, 0.4295], ["Ga", 0.5783, 0.9063, 0.736], ["O", 0.8892, 0.5678, 0.6068], ["La", 0.028, 0.6218, 0.4229], ["O", 0.6746, 0.7468, 0.4708], ["La", 0.9159, 0.6741, 0.6807], ["O", 0.1331, 0.8163, 0.8973], ["Ga", 0.8357, 0.5169, 0.7866], ["O", 0.3364, 0.786, 0.42], ["O", 0.8331, 0.6583, 0.4025], ["La", 0.6461, 0.3905, 0.6149], ["O", 0.7898, 0.6175, 0.3058], ["O", 0.8489, 0.9994, 0.8544], ["O", 0.1777, 0.1108, 0.8901], ["O", 0.4207, 0.7553, 0.5249], ["O", 0.211, 0.4168, 0.5636], ["O", 0.1925, 0.8067, 0.8008], ["O", 0.4678, 0.2159, 0.3869], ["La", 0.3939, 0.6457, 0.372], ["La", 0.3157, 0.2971, 0.42], ["O", 0.3735, 0.529, 0.4607], ["O", 0.9963, 0.9145, 0.7167], ["O", 0.7811, 0.2709, 0.6209], ["O", 0.7625, 0.3359, 0.7923], ["O", 0.3948, 0.337, 0.6171], ["O", 0.0783, 0.4624, 0.3873], ["La", 0.6293, 0.106, 0.5503], ["O", 0.4732, 0.019, 0.3201], ["La", 0.8046, 0.863, 0.7765], ["O", 0.1367, 0.3573, 0.2889], ["O", 0.443, 0.4698, 0.3637], ["La", 0.9233, 0.2602, 0.8149], ["O", 0.5551, 0.0475, 0.7077], ["O", 0.4541, 0.1288, 0.627], ["O", 0.0464, 0.6848, 0.2372], ["Ga", 0.6152, 0.5094, 0.7189], ["O", 0.7796, 0.2038, 0.8864], ["La", 0.8059, 0.1499, 0.6829], ["O", 0.893, 0.5924, 0.8459], ["O", 0.9209, 0.8465, 0.6181], ["Ga", 0.7191, 0.4304, 0.4841], ["O", 0.7025, 0.8907, 0.6936], ["La", 0.2326, 0.2876, 0.7406], ["Ga", 0.9103, 0.7656, 0.3429], ["O", 0.1829, 0.8258, 0.4923], ["O", 0.5146, 0.0812, 0.8275], ["O", 0.7541, 0.1162, 0.378], ["La", 0.9168, 0.2626, 0.4359], ["O", 0.8041, 0.3998, 0.4326], ["Ga", 0.0288, 0.0506, 0.8497], ["O", 0.8948, 0.0487, 0.4598], ["O", 0.4434, 0.0637, 0.4944], ["O", 0.2035, 0.051, 0.56], ["O", 0.9079, 0.4051, 0.2992], ["O", 0.1051, 0.4854, 0.8001], ["O", 0.2728, 0.0946, 0.2982], ["O", 0.8379, 0.0405, 0.2964], ["Ga", 0.7674, 0.9619, 0.3572], ["La", 0.5525, 0.2207, 0.757], ["Ga", 0.3773, 0.4727, 0.5908], ["O", 0.9569, 0.1173, 0.6318], ["O", 0.1301, 0.2864, 0.4736], ["La", 0.3081, 0.6845, 0.7985], ["O", 0.3992, 0.6292, 0.6252], ["Ga", 0.4453, 0.1689, 0.3204], ["La", 0.0264, 0.7725, 0.5574], ["O", 0.0032, 0.8923, 0.8207], ["Ga", 0.0364, 0.7532, 0.8378], ["O", 0.5813, 0.4608, 0.4605], ["O", 0.9949, 0.2908, 0.727], ["O", 0.2023, 0.0749, 0.4504], ["O", 0.39, 0.8212, 0.8751], ["La", 0.0045, 0.1328, 0.5422], ["O", 0.0911, 0.1892, 0.8053], ["O", 0.0057, 0.8788, 0.2837], ["Ga", 0.7273, 0.9252, 0.4872], ["O", 0.6521, 0.0278, 0.4735], ["Ga", 0.3114, 0.6208, 0.6834], ["O", 0.1393, 0.5652, 0.489], ["Ga", 0.5347, 0.5778, 0.4911], ["O", 0.2982, 0.5146, 0.735], ["Ga", 0.0839, 0.4749, 0.3196], ["Ga", 0.3513, 0.7461, 0.5856], ["O", 0.2299, 0.8894, 0.6763], ["La", 0.5115, 0.0238, 0.4128], ["O", 0.7571, 0.9531, 0.5538], ["Ga", 0.2916, 0.7485, 0.4848], ["Ga", 0.8255, 0.7264, 0.4617], ["O", 0.0974, 0.1661, 0.3836], ["O", 0.1926, 0.1121, 0.6687], ["O", 0.5615, 0.8077, 0.7943], ["La", 0.0002, 0.4449, 0.59], ["O", 0.4852, 0.9033, 0.6139], ["O", 0.7484, 0.0577, 0.7706], ["O", 0.97, 0.8803, 0.4834], ["O", 0.2343, 0.6455, 0.3116], ["O", 0.5949, 0.8321, 0.3673], ["O", 0.0762, 0.776, 0.3594], ["O", 0.4659, 0.385, 0.7504], ["O", 0.6126, 0.3128, 0.2987], ["La", 0.63, 0.9804, 0.8594], ["O", 0.1281, 0.5367, 0.6696], ["O", 0.5407, 0.572, 0.5577], ["La", 0.6396, 0.4581, 0.3679], ["O", 0.722, 0.2548, 0.218], ["Ga", 0.0628, 0.4736, 0.7325], ["O", 0.6652, 0.608, 0.6613], ["La", 0.6662, 0.7853, 0.616], ["La", 0.073, 0.1138, 0.3048], ["O", 0.6648, 0.3223, 0.5365], ["O", 0.7628, 0.6264, 0.7589], ["Ga", 0.2682, 0.0161, 0.4992], ["La", 0.7178, 0.1602, 0.2945], ["O", 0.2944, 0.0965, 0.7667], ["O", 0.9024, 0.9128, 0.3736], ["O", 0.9673, 0.5651, 0.7384], ["Ga", 0.0049, 0.0005, 0.6557], ["Ga", 0.4133, 0.9644, 0.6622], ["H", 0.7519, 0.2337, 0.188], ["H", 0.2117, 0.414, 0.2681], ["H", 0.0827, 0.6796, 0.206], ["H", 0.9634, 0.8248, 0.2552], ["H", 0.1549, 0.0753, 0.923], ["H", 0.0748, 0.7735, 0.925], ["H", 0.7429, 0.2636, 0.8847], ["H", 0.3359, 0.7875, 0.9044]]}, "structure_after_r2scan": {"lattice_angstrom": [[11.424, 0.0, 0.0], [-5.712, 9.894, 0.0], [0.0, 0.0, 27.319]], "sites_fractional": [["W", 0.2342, 0.6737, 0.0607], ["Se", 0.9006, 0.3411, 0.9989], ["Se", 0.903, 0.3412, 0.1201], ["W", 0.4009, 0.008, 0.0612], ["Se", 0.0668, 0.6723, 0.0], ["Se", 0.0674, 0.6736, 0.1213], ["W", 0.2332, 0.1744, 0.0611], ["Se", 0.9004, 0.8409, 0.9995], ["Se", 0.9004, 0.8409, 0.1218], ["W", 0.4008, 0.5076, 0.0606], ["Se", 0.0668, 0.1739, 0.9995], ["Se", 0.0664, 0.1745, 0.122], ["W", 0.567, 0.8409, 0.0609], ["Se", 0.235, 0.5082, 0.999], ["Se", 0.2341, 0.5071, 0.1218], ["W", 0.5662, 0.3397, 0.0607], ["Se", 0.235, 0.0087, 0.0005], ["Se", 0.2334, 0.0073, 0.1224], ["W", 0.7335, 0.6743, 0.0606], ["Se", 0.3998, 0.34, 0.9995], ["Se", 0.4003, 0.3409, 0.122], ["W", 0.9002, 0.0076, 0.0607], ["Se", 0.5672, 0.6747, 0.9994], ["Se", 0.5671, 0.6741, 0.1219], ["W", 0.7333, 0.1742, 0.0602], ["Se", 0.4006, 0.8417, 0.0001], ["Se", 0.4002, 0.8406, 0.1222], ["W", 0.9, 0.5071, 0.0605], ["Se", 0.5664, 0.1737, 0.9992], ["Se", 0.5673, 0.1739, 0.122], ["W", 0.0671, 0.8405, 0.0609], ["Se", 0.733, 0.507, 0.9994], ["Se", 0.7333, 0.5073, 0.1216], ["W", 0.0685, 0.3413, 0.06], ["Se", 0.7331, 0.0072, 0.9993], ["Se", 0.7338, 0.0084, 0.1219], ["La", 0.7946, 0.4934, 0.251], ["La", 0.2704, 0.0178, 0.8405], ["Ga", 0.193, 0.4473, 0.4961], ["Ga", 0.2871, 0.1488, 0.6074], ["O", 0.898, 0.2629, 0.526], ["O", 0.6782, 0.3959, 0.6978], ["O", 0.8332, 0.6108, 0.5018], ["Ga", 0.1698, 0.9796, 0.7121], ["O", 0.376, 0.7813, 0.7168], ["La", 0.1987, 0.8458, 0.294], ["O", 0.157, 0.6888, 0.582], ["Ga", 0.0016, 0.0168, 0.4264], ["Ga", 0.5583, 0.9088, 0.7337], ["O", 0.8723, 0.5631, 0.6064], ["La", 0.0121, 0.6231, 0.4215], ["O", 0.6545, 0.7451, 0.4686], ["La", 0.8963, 0.6655, 0.68], ["O", 0.123, 0.8366, 0.9006], ["Ga", 0.8221, 0.5225, 0.7915], ["O", 0.31, 0.7775, 0.4194], ["O", 0.8191, 0.6644, 0.4033], ["La", 0.629, 0.3857, 0.6134], ["O", 0.765, 0.6221, 0.3065], ["O", 0.8277, 0.9958, 0.8434], ["O", 0.1328, 0.0949, 0.8952], ["O", 0.402, 0.753, 0.5229], ["O", 0.1952, 0.4168, 0.5633], ["O", 0.1872, 0.8, 0.81], ["O", 0.453, 0.2165, 0.3846], ["La", 0.3727, 0.6421, 0.3717], ["La", 0.2968, 0.2922, 0.418], ["O", 0.3526, 0.5237, 0.4597], ["O", 0.978, 0.9104, 0.7133], ["O", 0.7576, 0.2648, 0.6167], ["O", 0.7523, 0.3432, 0.7981], ["O", 0.378, 0.3356, 0.6154], ["O", 0.0677, 0.4636, 0.3872], ["La", 0.5973, 0.0968, 0.547], ["O", 0.4517, 0.0198, 0.316], ["La", 0.7798, 0.8448, 0.7725], ["O", 0.1082, 0.3556, 0.2846], ["O", 0.4264, 0.4686, 0.3633], ["La", 0.9046, 0.2538, 0.8122], ["O", 0.5294, 0.0446, 0.7012], ["O", 0.4319, 0.1244, 0.6182], ["O", 0.0326, 0.6708, 0.2355], ["Ga", 0.5988, 0.4984, 0.7192], ["O", 0.7697, 0.1966, 0.8882], ["La", 0.7831, 0.1493, 0.6784], ["O", 0.8784, 0.5963, 0.8513], ["O", 0.8965, 0.8413, 0.6158], ["Ga", 0.7018, 0.4326, 0.4833], ["O", 0.6893, 0.8956, 0.6939], ["La", 0.2267, 0.2879, 0.7379], ["Ga", 0.8921, 0.7678, 0.3427], ["O", 0.1536, 0.8139, 0.4894], ["O", 0.4849, 0.0787, 0.833], ["O", 0.7345, 0.1201, 0.3756], ["La", 0.8998, 0.2641, 0.4347], ["O", 0.7891, 0.404, 0.4318], ["Ga", 0.0061, 0.0443, 0.8454], ["O", 0.8676, 0.0448, 0.4556], ["O", 0.4129, 0.0511, 0.4911], ["O", 0.1797, 0.0501, 0.5545], ["O", 0.8856, 0.4075, 0.3033], ["O", 0.0936, 0.4792, 0.7971], ["O", 0.2517, 0.0983, 0.2968], ["O", 0.8136, 0.0386, 0.2947], ["Ga", 0.7457, 0.9634, 0.3564], ["La", 0.5524, 0.2123, 0.7586], ["Ga", 0.3619, 0.473, 0.5898], ["O", 0.9338, 0.113, 0.6291], ["O", 0.1159, 0.2747, 0.474], ["La", 0.2989, 0.6755, 0.7993], ["O", 0.383, 0.6275, 0.625], ["Ga", 0.4249, 0.1705, 0.3181], ["La", 0.0071, 0.7678, 0.5573], ["O", 0.9931, 0.8883, 0.8187], ["Ga", 0.0268, 0.7516, 0.842], ["O", 0.5615, 0.4584, 0.4591], ["O", 0.9641, 0.2891, 0.7256], ["O", 0.1791, 0.0597, 0.441], ["O", 0.3978, 0.7763, 0.8784], ["La", 0.9778, 0.1164, 0.5391], ["O", 0.0862, 0.1901, 0.8044], ["O", 0.9847, 0.876, 0.2815], ["Ga", 0.7009, 0.9216, 0.4843], ["O", 0.6305, 0.0287, 0.4707], ["Ga", 0.298, 0.6177, 0.6845], ["O", 0.1168, 0.5546, 0.4884], ["Ga", 0.5157, 0.5766, 0.4894], ["O", 0.3057, 0.512, 0.7325], ["Ga", 0.0642, 0.4745, 0.3197], ["Ga", 0.3332, 0.7387, 0.5842], ["O", 0.2092, 0.8824, 0.6701], ["La", 0.4865, 0.015, 0.41], ["O", 0.7299, 0.946, 0.5512], ["Ga", 0.2669, 0.7394, 0.4846], ["Ga", 0.8111, 0.7326, 0.4625], ["O", 0.0752, 0.1713, 0.3813], ["O", 0.1715, 0.1079, 0.6629], ["O", 0.5572, 0.8108, 0.791], ["La", 0.984, 0.4387, 0.5857], ["O", 0.4665, 0.8983, 0.6115], ["O", 0.7009, 0.0763, 0.7692], ["O", 0.9504, 0.8891, 0.4862], ["O", 0.2149, 0.6439, 0.3094], ["O", 0.5718, 0.8381, 0.3691], ["O", 0.0571, 0.7754, 0.3571], ["O", 0.4549, 0.368, 0.7512], ["O", 0.5914, 0.314, 0.2948], ["La", 0.6083, 0.9784, 0.8554], ["O", 0.1143, 0.5367, 0.6716], ["O", 0.5245, 0.5727, 0.5565], ["La", 0.6241, 0.4581, 0.3689], ["O", 0.7385, 0.2727, 0.2147], ["Ga", 0.0376, 0.4732, 0.7323], ["O", 0.6497, 0.6052, 0.6634], ["La", 0.6488, 0.7828, 0.615], ["La", 0.0514, 0.1143, 0.3029], ["O", 0.6424, 0.3188, 0.5342], ["O", 0.7403, 0.6188, 0.7617], ["Ga", 0.2376, 0.0049, 0.4936], ["La", 0.6981, 0.1625, 0.2936], ["O", 0.279, 0.0899, 0.7592], ["O", 0.883, 0.9156, 0.3713], ["O", 0.9541, 0.5745, 0.7428], ["Ga", 0.9813, 0.996, 0.6529], ["Ga", 0.3923, 0.9669, 0.6555], ["H", 0.816, 0.2752, 0.1996], ["H", 0.1897, 0.4128, 0.2665], ["H", 0.0794, 0.625, 0.2239], ["H", 0.9257, 0.8297, 0.2543], ["H", 0.1033, 0.0234, 0.9195], ["H", 0.0718, 0.8037, 0.9303], ["H", 0.7403, 0.2625, 0.8893], ["H", 0.3305, 0.7703, 0.901]]}, "definitions": "The barrier for holes is the channel's valence edge less the insulator's, and that for electrons is the insulator's conduction edge less the channel's. By our own rule, the glass's valence edge passes over one filled level for every 20 anions, which in oxides usually puts it 0.2 to 0.7 eV under the highest, and with nitrogen can put it further. Its conduction edge passes over up to as many empty levels that are spread over fewer than ten atoms.", "run_times": ["r²SCAN and HSE06 on the channel in our DFT code, 2 runs (3 to 12 atoms): 24 to 45 s each on 16 vCPUs (AMD EPYC, Intel Xeon).", "melt, quench and vibrations of the glass with PET-MAD, 6 runs (105 atoms): 1,977 to 2,139 s each on 4 vCPUs (AMD EPYC).", "r²SCAN relaxation of the glass in our DFT code, 6 runs (105 atoms): 121 to 1,697 s each on 16 vCPUs (AMD EPYC).", "levels of the glass in our DFT code, once with HSE06 and twice with dielectric-dependent PBE0, 6 runs (105 atoms): 342 to 593 s each on 16 vCPUs (AMD EPYC, Intel Xeon).", "melt and quench of the film with PET-MAD, 16 runs (137 atoms): 2,317 to 4,117 s each on 4 vCPUs (AMD EPYC).", "relaxation of the sheet on the film with PET-MAD and D3, 16 runs (173 atoms): 213 to 679 s each on 4 vCPUs (AMD EPYC, Intel Xeon).", "r²SCAN+rVV10 relaxation of the stack in our DFT code, 16 runs (173 atoms): 102 to 231 s each on 16 vCPUs (AMD EPYC, Intel Xeon)."]}